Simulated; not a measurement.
{"material": "amorphous SiO₂/largely crystalline HfO₂ with an oxide layer of 75% Ti and 25% Pr", "family": "dipole layers between amorphous silica and largely crystalline hafnia", "design": {"dopant": "Ti", "codopant": "Pr", "share": 25}, "added_cations_1e14_per_cm2": {"Pr": 1.81, "Ti": 5.44}, "method": "Learned potentials made this structure. NEP89 quenched the two films, and PET-MAD relaxed them, and then, with every mass set to 25 u, melted the middle of the stack at 5000 K, held it at 3200 K for 4.5 ps, cooled it to 1400 K in 9 ps and then to 100 K, and relaxed it. r²SCAN in our DFT code at 500 eV (PAW, Γ point, dipole correction) then relaxed it for up to 12 steps, towards 0.12 eV/Å. Atoms tagged 0 stayed where the potentials put them, and those tagged 2 moved as one body. The undoped stacks' and crystalline oxides' values were calculated beforehand in our DFT code, with the same PAW files. A threshold shift is the vacuum step of a blank, which is the same stack with a layer of HfO₂, less this stack's. The learned potential is poor for open 4f shells, so it melted La in place of Pr, and only the DFT relaxation tells the two apart. There Pr is trivalent, with its 4f electrons held in the core, so their levels are left out of the gap.", "check_against_measurements": "This method missed its check: for six elements, differences between mean shifts were 0.32 V off, where 0.25 was allowed and predicting no change gives 0.44. That supports a large change's direction, and not its size. The other quantities are unchecked. No measured shift was compared for Pr. Measured with Ti alone, in other stacks: about +0.25 V for 1 nm of its oxide (Maeng et al., Applied Physics Letters 96, 082905, 2010).", "limits": "There is no silicon channel, gate metal or fixed charge, and the layer was put at the interface by hand. The potentials have no explicit long-range electrostatics. PET-MAD's energies favour large dipoles more than r²SCAN's do, so it probably exaggerates differences between layers. The slab's free faces can set its gap. The melt's height is fixed by an assumed volume for each oxide, which the added thickness mostly repeats.", "note": "This is one small glass. Its step scatters from glass to glass by 0.6 to 1.2 V, depending on the layer, so only the mean of many is a prediction. A state's shares are as our DFT code divides it among the atoms, and another division would give other shares.", "caution": "Some of these results are doubtful; see the notes after them.", "zero_of_the_shifts": "The blank only adds HfO₂ to HfO₂, which should shift nothing, yet its vacuum step lies 0.26 ± 0.05 V from that of the stack with no layer, for an unknown cause. So the zero of these shifts is unsure by about that much, and those from the blank were mostly more negative than the measured ones. This layer's mean shift is negative from the blank and positive from the stack with no layer, so the calculation doesn't show which way it moves a threshold.", "threshold_shift_of_all_cells_V": {"mean": -0.144, "standard_error": 0.068, "cells": 127, "mean_from_the_stack_with_no_layer": 0.122}, "r2SCAN": {"vacuum_step_hafnia_less_silica_eV": -1.699, "slab_gap_eV": 3.138, "highest_filled_state_shares": {"O": 0.94, "Si": 0.0, "Hf": 0.05, "Ti": 0.0, "Pr": 0.01}, "lowest_empty_state_shares": {"O": 0.21, "Si": 0.0, "Hf": 0.03, "Ti": 0.76, "Pr": 0.01}, "threshold_shift_V": -0.126, "largest_force_left_eV_per_angstrom": 0.115, "dopants": {"Pr": {"effective_coordination_number": 4.92, "oxygen_bond_angstrom": 2.404, "share_of_its_oxygens_on_Si": 0.22, "share_of_its_oxygens_on_Hf": 0.78}, "Ti": {"effective_coordination_number": 4.16, "oxygen_bond_angstrom": 1.862, "share_of_its_oxygens_on_Si": 0.57, "share_of_its_oxygens_on_Hf": 0.3}}, "Si_O_Si_bridges": 40, "oxygens_on_one_Si": 16, "O_O_bonds": 0}, "structure_from_the_learned_potentials": {"cell_angstrom": [10.5, 10.5, 29.0], "elements": "O Si O O O O O O Si Si O O O Si O O O Si O O Si O O O Si Si O Si Si Si Si O O O O O O Si Si O Si O Si O O O O O Si Si O O O Si O O O Si O O Si O Si O O Si Si O O O O O Hf O O O Hf O O O O O O O O O Hf O Hf O O O O O O O Hf O O O O O Hf O Hf O O O Hf O Hf Hf Hf O O O Hf O Hf Hf O O O Hf Hf O Hf O Hf O O Hf O O O Hf O Hf Hf Hf O Hf O O Ti Pr O O Ti Ti O O O O Pr O O O Ti O O O Ti O O Ti O", "tags": "11000011000111110101000110110001100010001001010111000100100101010110100021211122221122221212212211122111121222221212111121122122212211111212211111111111111111111111111", "positions_angstrom": [[7.262, 4.754, 11.555], [0.649, 1.321, 9.218], [7.84, 9.416, 5.679], [8.157, 5.403, 7.468], [1.144, 0.239, 5.926], [3.814, 4.537, 5.666], [6.55, 8.801, 10.415], [6.52, 0.865, 9.805], [5.002, 1.686, 6.201], [2.759, 5.348, 6.629], [5.724, 2.92, 5.455], [2.097, 10.032, 16.778], [3.637, 1.155, 11.823], [2.962, 10.468, 10.907], [8.347, 7.068, 11.421], [5.855, 6.896, 12.206], [7.448, 3.324, 8.977], [8.689, 5.486, 11.277], [1.737, 1.59, 8.048], [2.094, 9.275, 11.655], [8.158, 5.497, 5.84], [0.932, 2.723, 5.728], [3.029, 6.828, 6.047], [9.214, 5.14, 9.768], [0.472, 8.861, 11.754], [9.995, 9.21, 8.731], [10.237, 8.701, 10.277], [1.381, 2.209, 14.123], [6.322, 9.556, 6.245], [4.019, 7.942, 6.663], [8.679, 4.283, 8.518], [5.274, 5.684, 10.018], [2.324, 3.802, 11.085], [1.177, 5.092, 6.528], [6.14, 9.698, 7.863], [0.122, 8.522, 5.683], [7.865, 0.687, 14.473], [4.744, 5.787, 8.525], [5.435, 4.437, 5.91], [9.903, 0.354, 8.781], [5.762, 5.396, 11.554], [5.652, 0.36, 5.584], [0.051, 3.935, 6.305], [1.67, 0.666, 10.252], [9.838, 3.474, 7.7], [4.99, 2.944, 10.086], [8.956, 8.503, 7.719], [4.729, 4.102, 17.987], [1.55, 9.795, 15.311], [6.155, 2.309, 9.134], [4.578, 7.365, 8.099], [5.369, 8.294, 5.831], [9.338, 4.465, 5.352], [7.016, 7.975, 11.748], [8.583, 6.984, 5.44], [2.973, 9.179, 6.572], [10.479, 2.583, 9.992], [1.333, 9.26, 6.529], [5.412, 1.902, 7.746], [0.702, 2.274, 12.662], [9.041, 8.372, 6.097], [4.198, 9.951, 9.914], [1.845, 1.586, 6.428], [7.276, 8.926, 13.025], [5.596, 4.886, 7.472], [3.729, 3.411, 15.306], [5.812, 9.922, 9.478], [3.397, 1.702, 6.018], [9.937, 9.751, 12.676], [3.217, 5.222, 8.211], [0.969, 8.95, 8.086], [6.674, 5.241, 5.211], [6.508, 7.752, 23.363], [7.729, 9.138, 15.951], [10.464, 6.014, 23.736], [1.697, 0.673, 14.485], [8.156, 2.514, 18.195], [9.603, 2.541, 20.011], [2.406, 9.51, 23.783], [5.211, 9.502, 23.732], [2.725, 4.255, 21.959], [0.005, 4.266, 21.773], [4.09, 9.504, 20.171], [9.918, 3.841, 17.754], [2.407, 6.004, 23.777], [7.98, 0.756, 21.972], [6.506, 0.753, 23.359], [7.652, 9.506, 23.789], [0.112, 4.43, 19.607], [0.011, 0.757, 21.776], [9.358, 5.936, 20.199], [10.457, 2.517, 23.727], [2.73, 0.755, 21.968], [9.151, 7.85, 17.912], [5.261, 7.747, 21.774], [7.983, 7.76, 21.978], [7.882, 9.539, 18.173], [7.213, 4.414, 18.149], [9.298, 0.701, 18.086], [5.254, 4.252, 21.766], [2.4, 2.509, 23.778], [1.974, 3.959, 19.147], [5.571, 0.826, 19.687], [1.128, 9.214, 19.497], [3.137, 2.501, 18.435], [0.013, 7.771, 21.783], [6.468, 8.036, 17.777], [7.977, 4.261, 21.966], [3.845, 6.004, 22.249], [7.648, 2.506, 23.778], [9.095, 6.01, 22.262], [1.257, 4.258, 23.356], [2.822, 9.744, 18.571], [5.26, 0.748, 21.771], [4.14, 4.956, 15.574], [5.21, 5.998, 23.728], [5.409, 7.744, 19.572], [9.178, 9.48, 20.072], [10.259, 7.664, 19.603], [8.088, 7.139, 16.261], [5.206, 2.505, 23.725], [2.756, 2.964, 16.528], [2.257, 8.384, 14.817], [1.263, 7.76, 23.366], [1.257, 0.759, 23.361], [4.117, 6.006, 19.944], [3.846, 9.505, 22.255], [7.653, 6.003, 23.787], [9.09, 2.51, 22.253], [0.966, 6.28, 18.846], [10.462, 9.518, 23.747], [3.841, 2.506, 22.248], [4.229, 2.498, 20.162], [6.801, 2.465, 19.732], [5.203, 10.48, 15.402], [6.235, 4.391, 16.362], [8.495, 5.11, 15.778], [6.503, 4.254, 23.354], [10.498, 0.583, 19.668], [9.099, 9.51, 22.267], [2.731, 7.758, 21.971], [5.793, 4.486, 19.716], [4.22, 0.743, 18.195], [6.626, 6.241, 19.925], [8.662, 9.575, 14.083], [2.902, 5.765, 17.744], [0.615, 7.471, 12.657], [6.294, 6.37, 15.804], [6.545, 1.098, 15.692], [0.474, 7.458, 14.462], [0.684, 5.913, 15.625], [9.898, 4.82, 12.135], [0.326, 2.994, 15.079], [5.243, 2.722, 15.382], [4.92, 8.346, 15.729], [7.533, 2.743, 16.278], [3.819, 8.006, 17.946], [6.807, 0.777, 17.679], [0.551, 3.528, 11.41], [1.77, 1.148, 19.026], [2.847, 3.0, 13.977], [0.007, 9.267, 15.215], [3.877, 2.985, 11.523], [4.811, 4.374, 12.359], [9.099, 7.456, 14.531], [10.13, 4.423, 15.974], [6.604, 9.581, 19.755]]}, "structure_after_r2SCAN": {"cell_angstrom": [10.5, 10.5, 29.0], "elements": "O Si O O O O O O Si Si O O O Si O O O Si O O Si O O O Si Si O Si Si Si Si O O O O O O Si Si O Si O Si O O O O O Si Si O O O Si O O O Si O O Si O Si O O Si Si O O O O O Hf O O O Hf O O O O O O O O O Hf O Hf O O O O O O O Hf O O O O O Hf O Hf O O O Hf O Hf Hf Hf O O O Hf O Hf Hf O O O Hf Hf O Hf O Hf O O Hf O O O Hf O Hf Hf Hf O Hf O O Ti Pr O O Ti Ti O O O O Pr O O O Ti O O O Ti O O Ti O", "tags": "11000011000111110101000110110001100010001001010111000100100101010110100021211122221122221212212211122111121222221212111121122122212211111212211111111111111111111111111", "positions_angstrom": [[7.298, 4.75, 11.57], [0.662, 1.298, 9.216], [7.84, 9.416, 5.679], [8.157, 5.403, 7.468], [1.144, 0.239, 5.926], [3.814, 4.537, 5.666], [6.625, 8.828, 10.422], [6.564, 0.879, 9.796], [5.002, 1.686, 6.201], [2.759, 5.348, 6.629], [5.724, 2.92, 5.455], [2.905, 9.828, 16.315], [3.665, 1.158, 11.724], [3.03, 10.458, 10.82], [8.406, 7.042, 11.382], [5.909, 6.915, 12.196], [7.448, 3.324, 8.977], [8.739, 5.453, 11.286], [1.737, 1.59, 8.048], [2.258, 9.19, 11.524], [8.158, 5.497, 5.84], [0.932, 2.723, 5.728], [3.029, 6.828, 6.047], [9.253, 5.099, 9.777], [0.655, 8.761, 11.617], [9.995, 9.21, 8.731], [10.276, 8.643, 10.231], [1.703, 2.109, 13.933], [6.322, 9.556, 6.245], [4.019, 7.942, 6.663], [8.679, 4.283, 8.518], [5.324, 5.701, 10.002], [2.372, 3.869, 10.999], [1.177, 5.092, 6.528], [6.14, 9.698, 7.863], [0.122, 8.522, 5.683], [8.206, 0.673, 14.209], [4.744, 5.787, 8.525], [5.435, 4.437, 5.91], [9.903, 0.354, 8.781], [5.804, 5.407, 11.532], [5.652, 0.36, 5.584], [0.051, 3.935, 6.305], [1.673, 0.583, 10.213], [9.838, 3.474, 7.7], [5.008, 2.973, 10.065], [8.956, 8.503, 7.719], [5.23, 4.0, 17.666], [2.075, 9.638, 14.97], [6.162, 2.312, 9.126], [4.578, 7.365, 8.099], [5.369, 8.294, 5.831], [9.338, 4.465, 5.352], [7.102, 7.967, 11.725], [8.583, 6.984, 5.44], [2.973, 9.179, 6.572], [10.52, 2.574, 9.982], [1.333, 9.26, 6.529], [5.412, 1.902, 7.746], [0.902, 2.239, 12.54], [9.041, 8.372, 6.097], [4.261, 9.954, 9.842], [1.845, 1.586, 6.428], [7.401, 8.854, 13.039], [5.596, 4.886, 7.472], [4.133, 3.36, 14.999], [5.87, 9.933, 9.469], [3.397, 1.702, 6.018], [10.197, 9.66, 12.594], [3.217, 5.222, 8.211], [0.969, 8.95, 8.086], [6.674, 5.241, 5.211], [7.078, 7.691, 23.042], [8.36, 9.162, 15.786], [11.034, 5.953, 23.415], [2.049, 0.57, 14.218], [8.657, 2.471, 17.89], [10.156, 2.478, 19.697], [2.976, 9.449, 23.462], [5.781, 9.44, 23.411], [3.294, 4.193, 21.638], [0.575, 4.204, 21.452], [4.631, 9.425, 19.831], [10.351, 3.845, 17.469], [2.977, 5.943, 23.456], [8.55, 0.694, 21.651], [7.076, 0.692, 23.038], [8.222, 9.445, 23.468], [0.646, 4.373, 19.295], [0.581, 0.696, 21.455], [9.914, 5.882, 19.893], [11.026, 2.456, 23.406], [3.3, 0.694, 21.647], [9.674, 7.764, 17.641], [5.831, 7.686, 21.453], [8.553, 7.698, 21.657], [8.455, 9.514, 17.922], [7.689, 4.375, 17.83], [9.839, 0.676, 17.779], [5.824, 4.19, 21.445], [2.97, 2.448, 23.457], [2.499, 3.867, 18.849], [6.123, 0.774, 19.364], [1.677, 9.141, 19.074], [3.666, 2.42, 18.122], [0.583, 7.71, 21.462], [7.082, 7.977, 17.522], [8.547, 4.2, 21.645], [4.415, 5.943, 21.928], [8.218, 2.445, 23.457], [9.665, 5.948, 21.941], [1.827, 4.197, 23.035], [3.406, 9.657, 18.209], [5.83, 0.687, 21.45], [4.488, 4.91, 15.286], [5.78, 5.936, 23.407], [5.982, 7.685, 19.248], [9.751, 9.434, 19.757], [10.826, 7.594, 19.268], [8.434, 7.106, 16.097], [5.775, 2.444, 23.404], [3.219, 2.833, 16.224], [2.757, 8.268, 14.339], [1.832, 7.698, 23.045], [1.827, 0.697, 23.04], [4.662, 5.93, 19.62], [4.416, 9.444, 21.934], [8.222, 5.942, 23.466], [9.66, 2.449, 21.932], [1.481, 6.189, 18.492], [11.032, 9.456, 23.426], [4.411, 2.444, 21.927], [4.772, 2.436, 19.845], [7.348, 2.426, 19.453], [5.71, 10.315, 15.178], [6.693, 4.343, 16.05], [8.836, 5.094, 15.521], [7.072, 4.193, 23.033], [11.057, 0.53, 19.337], [9.669, 9.449, 21.946], [3.301, 7.696, 21.65], [6.312, 4.419, 19.404], [4.774, 0.692, 17.877], [7.161, 6.167, 19.636], [8.924, 9.509, 13.95], [3.47, 5.678, 17.497], [0.833, 7.326, 12.407], [6.622, 6.352, 15.586], [6.923, 1.063, 15.436], [0.77, 7.357, 14.219], [1.061, 5.822, 15.334], [9.939, 4.791, 12.159], [0.713, 2.872, 14.962], [5.655, 2.681, 15.033], [5.093, 8.19, 15.186], [7.978, 2.697, 15.988], [4.394, 7.885, 17.586], [7.329, 0.744, 17.436], [0.618, 3.544, 11.364], [2.31, 1.033, 18.615], [3.16, 2.934, 13.712], [0.548, 9.09, 15.083], [3.886, 3.012, 11.499], [4.834, 4.411, 12.328], [9.434, 7.411, 14.322], [10.485, 4.382, 15.695], [7.154, 9.529, 19.485]]}, "notes_on_the_results": {"known_limit": "Where our DFT code holds a lanthanide's 4f shell in the core, it uses pslibrary's PAW files with an added f projector. That projector was set by agreement with VASP, so a repeat in VASP isn't wholly independent. "}, "run_times": ["melt and quench of 2 cells with the learned potential PET-MAD, 64 runs (167 atoms): 2,218 to 6,392 s each on 4 vCPUs (AMD EPYC, Intel Xeon).", "r²SCAN relaxation in our DFT code, 128 runs (167 atoms): 130 to 1,013 s each on 16 vCPUs (AMD EPYC, Intel Xeon).", "HSE06 single point in our DFT code, 4 runs (167 atoms): 500 to 757 s each on 16 vCPUs (AMD EPYC)."]}